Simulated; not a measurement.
{"material": "BiOI on In₂Se₃-oct", "family": "stacked monolayers of unlike semiconductors", "design": {"first": "In2Se3-oct", "second": "BiOI"}, "what": "The band offsets of one monolayer on another. The barrier for an electron is the second sheet's conduction edge less the first's, and for a hole the first's valence edge less the second's. Where a sheet's two faces are of different elements, the one named last faces the other sheet. A polar sheet's free structure may be given either way up. No sheet's stability was tested. Structures are Cartesian, in Å.", "method": "The programs are VASP 6.6.1 (our patched build r9) and our DFT code, both without spin polarisation. Each free sheet is relaxed in r²SCAN+rVV10 in VASP, within its structure type, after a rough relaxation in PBEsol. Its band edges against the vacuum are from HSE06 in VASP, plus a shift by spin–orbit coupling. Its r²SCAN edges, which are given for comparison, are also VASP's, without the coupling. For In₂Se₃-oct, the spin–orbit shift is from r²SCAN in VASP. The rise in the vacuum level across In₂Se₃-oct is from HSE06 in VASP, without the coupling. For BiOI, the spin–orbit shift is the difference between HSE06's bands with and without the coupling, in our DFT code. That sheet's bands are then interpolated onto a finer k-mesh, with the help of r²SCAN's bands with the coupling, also from our DFT code. A slightly strained common cell gives the spacing, the binding and the dipole that joining makes, which is added to the offsets. The stack is relaxed in r²SCAN+rVV10 in VASP, with no dipole correction, and then in our DFT code, with a dipole correction, to forces of 0.03 eV/Å. Its binding and dipole are from single points in r²SCAN+rVV10 in our DFT code, with a dipole correction and without spin–orbit coupling. The common cell stands for a twisted or incommensurate stack, on which the spacing and binding depend. The sheets' mixing of states and screening of each other are left out, as are excitons, and an alloy is one ordered cell. The check against measurements used only VASP, with spin–orbit shifts from r²SCAN, so the steps in our DFT code are untested against measurement.", "check_against_measurements": {"summary": "No barrier for electrons was scored against a measurement in this family. Five between dichalcogenides of Mo, W or Pt were missed by 0.07 eV on average (Baranowski 2017, Li 2021, Catanzaro 2023, Zhao 2024, Zhang 2025). The one that was found for another sheet, from MoS₂ into BN, is converted from two measurements for holes that disagree (Xing 2020, Huberich 2026), and the calculation is 1.3 eV under their mean. The barrier for holes failed its check, mostly through doubtful measurements that it missed by up to 2.8 eV, as from WSe₂ into SnS₂ (Zribi 2019). It was 0.4 to 0.5 eV too small into BN from three dichalcogenides (Ulstrup 2019, Sushko 2020, Magorrian 2022), and 0.4 too large from MoSe₂ into PbI₂ (Xiao 2020). From WS₂ into GaS it is 0.97 eV, against 0.58 for stoichiometric GaS and 0.92 for a sulphur-poor film (Lu 2021). The least change below is a guess from those misses. No binding energy was checked.", "properties": {"barrier for electrons": {"bar": "unchecked", "least_change_taken_as_resolved": "0.6 eV"}}, "failed": {"barrier for holes": "an error in a change of 1.12 eV, against a bar of 0.35 and 1.07 for predicting no change, mostly through three doubtful measurements among nine"}}, "caution": "Some of these results are doubtful; see the notes after them.", "first": {"name": "In2Se3-oct", "formula": "In2Se3", "structure_type": "the polar α form, whose octahedral In is nearer the other sheet for oct, and whose tetrahedral In for tet", "edges_against_the_facing_vacuum_eV": {"r2SCAN": {"valence": -6.705, "conduction": -5.499}, "HSE06": {"valence": -6.989, "conduction": -5.432}, "HSE06_with_spin_orbit_shift": {"valence": -6.934, "conduction": -5.43}}, "edges_in_this_cell's_zone": ["Γ", "Γ"], "gap_eV": 1.504, "least_direct_gap_eV": 1.504, "vacuum_rise_from_far_to_facing_side_eV": 1.433, "before_relaxing": {"symbols": ["Se", "In", "Se", "In", "Se"], "cell": [[4.0348, 0.0, 0.0], [-2.0174, 3.494239, 0.0], [0.0, 0.0, 20.217328]], "positions": [[0.0, 0.0, 7.0], [0.0, 2.329493, 8.199109], [0.0, 2.329493, 10.819109], [2.0174, 1.164746, 12.018218], [0.0, 0.0, 13.217328]]}, "relaxed": {"symbols": ["Se", "In", "Se", "In", "Se"], "cell": [[4.032916, 0.0, 0.0], [-2.016458, 3.492607, 0.0], [0.0, 0.0, 20.744168]], "positions": [[0.0, 0.0, 7.0], [-0.0, 2.328405, 8.237844], [-0.0, 2.328405, 10.748834], [2.016458, 1.164202, 12.42927], [0.0, 0.0, 13.744168]]}}, "second": {"name": "BiOI", "formula": "BiOI", "structure_type": "square, like PbFCl", "edges_against_the_facing_vacuum_eV": {"r2SCAN": {"valence": -6.579, "conduction": -4.633}, "HSE06": {"valence": -6.897, "conduction": -4.55}, "HSE06_with_spin_orbit_shift": {"valence": -6.766, "conduction": -4.828}}, "edges_in_this_cell's_zone": ["0.72 Å⁻¹ from Γ", "Γ"], "gap_eV": 1.938, "least_direct_gap_eV": 2.121, "vacuum_rise_from_far_to_facing_side_eV": 0.0, "before_relaxing": {"symbols": ["I", "Bi", "O", "O", "Bi", "I"], "cell": [[3.876, 0.0, 0.0], [0.0, 3.876, 0.0], [0.0, 0.0, 19.9368]], "positions": [[0.0, 1.938, 7.0], [1.938, 0.0, 8.76], [0.0, 0.0, 9.9684], [1.938, 1.938, 9.9684], [0.0, 1.938, 11.1768], [1.938, 0.0, 12.9368]]}, "relaxed": {"symbols": ["I", "Bi", "O", "O", "Bi", "I"], "cell": [[3.985618, 0.0, 0.0], [0.0, 3.985618, 0.0], [0.0, 0.0, 20.15676]], "positions": [[0.0, 1.992809, 7.0], [1.992809, 0.0, 8.855105], [0.0, 0.0, 10.07838], [1.992809, 1.992809, 10.07838], [0.0, 1.992809, 11.301655], [1.992809, 0.0, 13.15676]]}}, "alignment": "type II, with electrons in In₂Se₃-oct and holes in BiOI, 1.43 eV apart", "barriers_from_first_into_second_eV": {"electron": 0.511, "hole": -0.077}, "stack": {"principal_strains": [[0.0039, -0.015], [0.0157, -0.0039]], "spacing_A": 3.558, "rigid_binding_meV_per_A2": 12.15, "rise_of_second_sheet_by_the_dipole_eV": -0.09, "before_relaxing": {"symbols": ["Se", "In", "Se", "In", "Se", "Se", "In", "Se", "In", "Se", "Se", "In", "Se", "In", "Se", "Se", "In", "Se", "In", "Se", "Se", "In", "Se", "In", "Se", "Se", "In", "Se", "In", "Se", "Se", "In", "Se", "In", "Se", "Se", "In", "Se", "In", "Se", "Se", "In", "Se", "In", "Se", "Se", "In", "Se", "In", "Se", "Se", "In", "Se", "In", "Se", "Se", "In", "Se", "In", "Se", "Se", "In", "Se", "In", "Se", "Se", "In", "Se", "In", "Se", "Se", "In", "Se", "In", "Se", "I", "Bi", "O", "O", "Bi", "I", "I", "Bi", "O", "O", "Bi", "I", "I", "Bi", "O", "O", "Bi", "I", "I", "Bi", "O", "O", "Bi", "I", "I", "Bi", "O", "O", "Bi", "I", "I", "Bi", "O", "O", "Bi", "I", "I", "Bi", "O", "O", "Bi", "I", "I", "Bi", "O", "O", "Bi", "I", "I", "Bi", "O", "O", "Bi", "I", "I", "Bi", "O", "O", "Bi", "I", "I", "Bi", "O", "O", "Bi", "I", "I", "Bi", "O", "O", "Bi", "I", "I", "Bi", "O", "O", "Bi", "I"], "cell": [[14.455868, 0.0, 0.0], [-0.281275, 14.453132, 0.0], [0.0, 0.0, 30.374928]], "positions": [[3.592375, 13.48959, 7.0], [5.229835, 11.883686, 8.237844], [5.229835, 11.883686, 10.748834], [2.993645, 11.241325, 12.42927], [3.592375, 13.48959, 13.744168], [7.466024, 12.526048, 7.0], [9.103485, 10.920144, 8.237844], [9.103485, 10.920144, 10.748834], [6.867295, 10.277783, 12.42927], [7.466024, 12.526048, 13.744168], [11.339674, 11.562505, 7.0], [12.977135, 9.956602, 8.237844], [12.977135, 9.956602, 10.748834], [10.740945, 9.314241, 12.42927], [11.339674, 11.562505, 13.744168], [0.757456, 10.598963, 7.0], [2.394917, 8.99306, 8.237844], [2.394917, 8.99306, 10.748834], [0.158727, 8.350699, 12.42927], [0.757456, 10.598963, 13.744168], [4.631106, 9.635421, 7.0], [6.268567, 8.029517, 8.237844], [6.268567, 8.029517, 10.748834], [4.032377, 7.387156, 12.42927], [4.631106, 9.635421, 13.744168], [8.504756, 8.671879, 7.0], [10.142216, 7.065975, 8.237844], [10.142216, 7.065975, 10.748834], [7.906026, 6.423614, 12.42927], [8.504756, 8.671879, 13.744168], [12.378406, 7.708337, 7.0], [14.015866, 6.102433, 8.237844], [14.015866, 6.102433, 10.748834], [11.779676, 5.460072, 12.42927], [12.378406, 7.708337, 13.744168], [1.796187, 6.744795, 7.0], [3.433648, 5.138891, 8.237844], [3.433648, 5.138891, 10.748834], [1.197458, 4.49653, 12.42927], [1.796187, 6.744795, 13.744168], [5.669837, 5.781253, 7.0], [7.307298, 4.175349, 8.237844], [7.307298, 4.175349, 10.748834], [5.071108, 3.532988, 12.42927], [5.669837, 5.781253, 13.744168], [9.543487, 4.817711, 7.0], [11.180948, 3.211807, 8.237844], [11.180948, 3.211807, 10.748834], [8.944758, 2.569446, 12.42927], [9.543487, 4.817711, 13.744168], [13.417137, 3.854168, 7.0], [0.598729, 2.248265, 8.237844], [0.598729, 2.248265, 10.748834], [12.818408, 1.605904, 12.42927], [13.417137, 3.854168, 13.744168], [2.834919, 2.890626, 7.0], [4.472379, 1.284723, 8.237844], [4.472379, 1.284723, 10.748834], [2.236189, 0.642362, 12.42927], [2.834919, 2.890626, 13.744168], [6.708569, 1.927084, 7.0], [8.346029, 0.32118, 8.237844], [8.346029, 0.32118, 10.748834], [5.828564, 14.131951, 12.42927], [6.708569, 1.927084, 13.744168], [10.582219, 0.963542, 7.0], [11.938404, 13.81077, 8.237844], [11.938404, 13.81077, 10.748834], [9.702214, 13.168409, 12.42927], [10.582219, 0.963542, 13.744168], [0.0, 0.0, 7.0], [1.356185, 12.847228, 8.237844], [1.356185, 12.847228, 10.748834], [13.575864, 12.204867, 12.42927], [0.0, 0.0, 13.744168], [12.466161, 4.061228, 23.374928], [11.856074, 6.840676, 21.519823], [13.545696, 5.728897, 20.296548], [10.776539, 5.173007, 20.296548], [12.466161, 4.061228, 19.073273], [11.856074, 6.840676, 17.218168], [10.307091, 0.72589, 23.374928], [9.697004, 3.505338, 21.519823], [11.386626, 2.393559, 20.296548], [8.617469, 1.837669, 20.296548], [10.307091, 0.72589, 19.073273], [9.697004, 3.505338, 17.218168], [11.245988, 9.620125, 23.374928], [10.635902, 12.399573, 21.519823], [12.325523, 11.287794, 20.296548], [9.556367, 10.731904, 20.296548], [11.245988, 9.620125, 19.073273], [10.635902, 12.399573, 17.218168], [9.086918, 6.284787, 23.374928], [8.476832, 9.064235, 21.519823], [10.166453, 7.952456, 20.296548], [7.397297, 7.396566, 20.296548], [9.086918, 6.284787, 19.073273], [8.476832, 9.064235, 17.218168], [6.927848, 2.949448, 23.374928], [6.317761, 5.728897, 21.519823], [8.007383, 4.617117, 20.296548], [5.238226, 4.061228, 20.296548], [6.927848, 2.949448, 19.073273], [6.317761, 5.728897, 17.218168], [4.487502, 14.067242, 23.374928], [4.158691, 2.393559, 21.519823], [5.848313, 1.281779, 20.296548], [3.079156, 0.72589, 20.296548], [4.487502, 14.067242, 19.073273], [4.158691, 2.393559, 17.218168], [7.866745, 11.843683, 23.374928], [7.537934, 0.17, 21.519823], [8.94628, 13.511352, 20.296548], [6.177124, 12.955463, 20.296548], [7.866745, 11.843683, 19.073273], [7.537934, 0.17, 17.218168], [5.707675, 8.508345, 23.374928], [5.097589, 11.287794, 21.519823], [6.78721, 10.176014, 20.296548], [4.018054, 9.620125, 20.296548], [5.707675, 8.508345, 19.073273], [5.097589, 11.287794, 17.218168], [3.548605, 5.173007, 23.374928], [2.938519, 7.952456, 21.519823], [4.62814, 6.840676, 20.296548], [1.858984, 6.284787, 20.296548], [3.548605, 5.173007, 19.073273], [2.938519, 7.952456, 17.218168], [1.389535, 1.837669, 23.374928], [0.779449, 4.617117, 21.519823], [2.46907, 3.505338, 20.296548], [14.155782, 2.949448, 20.296548], [1.389535, 1.837669, 19.073273], [0.779449, 4.617117, 17.218168], [13.405058, 12.955463, 23.374928], [13.076247, 1.281779, 21.519823], [0.31, 0.17, 20.296548], [11.715437, 14.067242, 20.296548], [13.405058, 12.955463, 19.073273], [13.076247, 1.281779, 17.218168], [2.328432, 10.731904, 23.374928], [1.718346, 13.511352, 21.519823], [3.407967, 12.399573, 20.296548], [0.638811, 11.843683, 20.296548], [2.328432, 10.731904, 19.073273], [1.718346, 13.511352, 17.218168], [0.169362, 7.396566, 23.374928], [14.015144, 10.176014, 21.519823], [1.248897, 9.064235, 20.296548], [12.935609, 8.508345, 20.296548], [0.169362, 7.396566, 19.073273], [14.015144, 10.176014, 17.218168]]}, "relaxed": {"symbols": ["Se", "In", "Se", "In", "Se", "Se", "In", "Se", "In", "Se", "Se", "In", "Se", "In", "Se", "Se", "In", "Se", "In", "Se", "Se", "In", "Se", "In", "Se", "Se", "In", "Se", "In", "Se", "Se", "In", "Se", "In", "Se", "Se", "In", "Se", "In", "Se", "Se", "In", "Se", "In", "Se", "Se", "In", "Se", "In", "Se", "Se", "In", "Se", "In", "Se", "Se", "In", "Se", "In", "Se", "Se", "In", "Se", "In", "Se", "Se", "In", "Se", "In", "Se", "Se", "In", "Se", "In", "Se", "I", "Bi", "O", "O", "Bi", "I", "I", "Bi", "O", "O", "Bi", "I", "I", "Bi", "O", "O", "Bi", "I", "I", "Bi", "O", "O", "Bi", "I", "I", "Bi", "O", "O", "Bi", "I", "I", "Bi", "O", "O", "Bi", "I", "I", "Bi", "O", "O", "Bi", "I", "I", "Bi", "O", "O", "Bi", "I", "I", "Bi", "O", "O", "Bi", "I", "I", "Bi", "O", "O", "Bi", "I", "I", "Bi", "O", "O", "Bi", "I", "I", "Bi", "O", "O", "Bi", "I", "I", "Bi", "O", "O", "Bi", "I"], "cell": [[14.455868, 0.0, 0.0], [-0.281275, 14.453132, 0.0], [0.0, 0.0, 30.546873]], "positions": [[3.573958, 13.444854, 7.092164], [5.216544, 11.80367, 8.327529], [5.184698, 11.901966, 10.836354], [2.961111, 11.258319, 12.50649], [3.560115, 13.484776, 13.866663], [7.4342, 12.491568, 7.087365], [9.097828, 10.845665, 8.285058], [9.037377, 10.942088, 10.788479], [6.798896, 10.278756, 12.477809], [7.428627, 12.477825, 13.874523], [11.31725, 11.531713, 7.046504], [12.980531, 9.888296, 8.248799], [12.92603, 9.963158, 10.752239], [10.664712, 9.311324, 12.387994], [11.312721, 11.497617, 13.791678], [0.75343, 10.563376, 7.026734], [2.390778, 8.915794, 8.263276], [2.334612, 9.005005, 10.768487], [0.095265, 8.362238, 12.437651], [0.731871, 10.585211, 13.783675], [4.611557, 9.598323, 7.023727], [6.26789, 7.959008, 8.243237], [6.187901, 8.032543, 10.743929], [3.930906, 7.387499, 12.435185], [4.581182, 9.594504, 13.795776], [8.49142, 8.628497, 6.999825], [10.147187, 7.002821, 8.238332], [10.07742, 7.043872, 10.740693], [7.80072, 6.417282, 12.39701], [8.452535, 8.633511, 13.724899], [12.376046, 7.651675, 6.999166], [14.007732, 6.032073, 8.281755], [13.945424, 6.088994, 10.787189], [11.699758, 5.471051, 12.488969], [12.320676, 7.73461, 13.747648], [1.772077, 6.681559, 7.019745], [3.424513, 5.072233, 8.284186], [3.350119, 5.117537, 10.786837], [1.096483, 4.499873, 12.505971], [1.71665, 6.746305, 13.790698], [5.647837, 5.711295, 7.021397], [7.300402, 4.116241, 8.302183], [7.24321, 4.136002, 10.80772], [4.975088, 3.532109, 12.495961], [5.581067, 5.790271, 13.756318], [9.528046, 4.739894, 7.046128], [11.16062, 3.14442, 8.356253], [11.120111, 3.191159, 10.865814], [8.88557, 2.58497, 12.583344], [9.458392, 4.875013, 13.807499], [13.378192, 3.77795, 7.08083], [0.579126, 2.180589, 8.352602], [0.528728, 2.230336, 10.860082], [12.751201, 1.611219, 12.590385], [13.331443, 3.874871, 13.864979], [2.798556, 2.815868, 7.081978], [4.456536, 1.2225, 8.355482], [4.422172, 1.261384, 10.864949], [2.175553, 0.648068, 12.552103], [2.749153, 2.905429, 13.842629], [6.683225, 1.855604, 7.104336], [8.322792, 0.246743, 8.386401], [8.300831, 0.318641, 10.898727], [5.799425, 14.150914, 12.596902], [6.639655, 1.967094, 13.881686], [10.538507, 0.904213, 7.123571], [11.921425, 13.737189, 8.354538], [11.878235, 13.818447, 10.862574], [9.655505, 13.171906, 12.577961], [10.523237, 0.955673, 13.917073], [14.41892, -0.050867, 7.097726], [1.346912, 12.778448, 8.321956], [1.313417, 12.852239, 10.8296], [13.527591, 12.209536, 12.487454], [-0.328769, 14.422807, 13.864767], [12.519873, 4.08495, 23.484034], [11.902754, 6.864311, 21.644583], [13.594679, 5.75254, 20.435748], [10.824777, 5.190301, 20.427735], [12.505283, 4.083719, 19.21665], [11.879509, 6.833104, 17.393882], [10.354365, 0.750727, 23.48984], [9.7421, 3.528369, 21.649257], [11.433782, 2.418917, 20.445076], [8.660683, 1.86082, 20.428975], [10.347888, 0.751869, 19.220664], [9.745521, 3.502491, 17.388414], [11.293616, 9.644905, 23.48487], [10.676929, 12.42553, 21.645867], [12.364784, 11.312353, 20.442818], [9.596454, 10.760936, 20.430548], [11.288658, 9.645188, 19.229861], [10.654775, 12.450182, 17.39719], [9.130465, 6.309197, 23.488472], [8.516968, 9.090226, 21.648028], [10.210775, 7.975757, 20.455974], [7.439252, 7.425104, 20.428021], [9.130863, 6.307247, 19.233324], [8.523834, 9.110097, 17.420291], [6.964528, 2.974173, 23.485762], [6.358743, 5.75274, 21.641489], [8.05568, 4.639824, 20.45292], [5.282097, 4.087651, 20.416608], [6.973962, 2.971491, 19.2216], [6.401613, 5.757091, 17.406246], [4.520033, 14.09264, 23.479195], [4.201246, 2.418007, 21.63185], [5.891803, 1.304265, 20.438457], [3.119588, 0.751587, 20.406979], [4.53578, 14.09135, 19.210055], [4.231553, 2.412873, 17.371623], [7.904064, 11.870004, 23.489223], [7.580149, 0.19629, 21.646395], [8.984708, 13.538592, 20.450886], [6.21277, 12.985646, 20.421042], [7.910131, 11.872647, 19.22427], [7.585826, 0.193128, 17.372505], [5.742852, 8.534724, 23.482566], [5.138105, 11.315694, 21.639557], [6.823063, 10.204571, 20.448207], [4.055442, 9.650734, 20.410685], [5.75056, 8.536357, 19.221646], [5.140083, 11.330165, 17.359813], [3.589387, 5.198606, 23.475578], [2.980055, 7.97711, 21.633305], [4.670519, 6.869172, 20.436486], [1.90565, 6.309492, 20.405947], [3.589281, 5.198262, 19.211508], [2.995215, 7.98828, 17.354764], [1.436205, 1.862656, 23.473846], [0.822412, 4.638699, 21.632556], [2.51512, 3.532547, 20.425274], [14.206235, 2.971235, 20.411023], [1.429365, 1.862853, 19.206493], [0.841322, 4.642844, 17.35116], [13.453729, 12.980476, 23.478152], [13.118864, 1.30459, 21.638232], [0.351739, 0.195951, 20.427377], [11.760263, 14.092121, 20.422291], [13.446164, 12.981532, 19.215191], [13.110254, 1.318323, 17.365541], [2.365783, 10.757059, 23.474766], [1.762528, 13.538436, 21.628657], [3.445831, 12.422219, 20.427583], [0.677482, 11.867252, 20.407584], [2.375096, 10.756772, 19.208172], [1.737273, 13.531094, 17.358794], [0.217632, 7.420799, 23.476952], [14.061352, 10.202491, 21.634877], [1.290426, 9.087082, 20.427799], [12.979596, 8.527143, 20.417603], [0.211228, 7.419258, 19.212471], [14.011034, 10.185418, 17.377025]]}}, "notes_on_the_results": {"warnings": ["One barrier is too near zero for this method to settle the type of alignment."]}, "run_times": ["HSE06 bands of a free sheet in our DFT code, on 12×12 k-points (6 atoms): 47 s on 16 vCPUs (AMD EPYC).", "HSE06 bands of a free sheet with spin–orbit coupling in our DFT code, on 12×12 k-points (6 atoms): 1,069 s on 16 vCPUs (AMD EPYC).", "r²SCAN bands of a free sheet with spin–orbit coupling in our DFT code, on 24×24 k-points (6 atoms): 34 s on 16 vCPUs (AMD EPYC).", "relaxation in r²SCAN+rVV10, in our DFT code (153 atoms): 415 s on 32 vCPUs (Intel Xeon).", "single point in r²SCAN+rVV10, in our DFT code (153 atoms): 144 s on 32 vCPUs (Intel Xeon).", "single point in r²SCAN+rVV10, in our DFT code, 2 runs (75 to 78 atoms): 65 to 93 s each on 16 vCPUs (AMD EPYC)."]}